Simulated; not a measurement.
{"title": "Diffusion of Rh through HfB₂, by Hf vacancies", "series": ["Guests in HfB₂, on the Hf site", "Rh in conducting borides, oxides and phosphides, on a metal's site"], "method": "Plane-wave PAW DFT in our DFT code, in a neutral periodic cell of the ideal crystal, of fixed size, at 0 K, with no zero-point energy or spin–orbit coupling. The learned potential PET-OMat-S 1.0 proposed starting structures, and gives none of the values. r²SCAN relaxed them with quicker settings: a 2×2×2 k-mesh, a smearing of 0.2 eV, coarser grids, larger cores for a host's late metals, and plane waves that fade out around 390 eV. r²SCAN's energies are single points at those structures, on a 5×5×5 mesh (interpolated from a coarser one) with that cutoff at 450 eV and a search for lower electronic and magnetic states, and are extrapolated from a smearing of 0.1 eV to none. PBEsol, RPBE and optB86b-vdW gave single points on the coarse mesh, with spin only where r²SCAN has moments and with those structures stretched to each one's own lattice, and take r²SCAN's correction for the mesh.", "search": "The potential found 11 forms and tried 66 paths between them. r²SCAN then made 18 relaxations, screened the saddles that could matter by single points, and made 9 climbing-image elastic bands, from bent starts. No saddle's vibrations were calculated. The search allows one vacancy, within 5.7 Å of the guest, and at most one host atom on a wrong site, so it leaves out clusters of vacancies. This is diffusion through the perfect lattice, while in a real film grain boundaries are often much faster.", "definitions": "The migration barrier is the highest saddle of the lowest path found on which the guest can travel without end, over the defect's lowest form. The pair has to travel as a whole, so the vacancy must also get round the guest, or leave it and come back. A binding energy is positive where the two attract. The activation energies are the highest saddle over the lone guest on its site, with and without the cost of making the vacancy, and hold at low temperature while few guests are paired. But where a vacancy costs less than the binding energy, most guests on these sites are paired in equilibrium, so the one with equilibrium vacancies counts from the pair, and equals the migration barrier. Clusters aren't allowed for. A guest that prefers another sort of site has to pay that difference too. A removed host atom goes to a reservoir at either of two limits. Each is where the host meets that pure element (hexagonal close-packed Hf; α-rhombohedral B) or, if that comes first, where the other element's vacancies cost nothing. Each method has its own limits, which are named as in r²SCAN. These are outer bounds, which ignore antisites, the host's other compounds and any that the guest would form. A relaxation volume is by how much the defect would swell the crystal at a fixed shape (which the bulk modulus also assumes), and directions are on the conventional cell's three axes.", "known_errors": "Against measurements, the main method's activation energies with equilibrium vacancies, taken at a pure element's chemical potential or midway between the two and not at these records' narrower limits, were 51% off on average (2.25 eV, and at worst 101% too high, for Mo in MoSi₂) for 10 cases in TiC, ZrC, NbC, NiAl, MoSi₂, TiSi₂, CoSi₂ and TiN, and 9 were too high. That misses our mark for the values. The other functionals erred alike. The cell's size and the search's limits explain a part. The rest, which wasn't tested, is probably that real samples are off stoichiometry, and diffuse by clusters of defects or along boundaries. So diffusion in a real film may be many decades faster. The barrier wasn't checked apart from the other terms. In tests, a final mesh 1.6 times as dense moved 9 barriers by 0.01 eV on average (0.4% of their size, and 0.03 eV at most), and 21 vacancies' formation energies by 0.03 eV on average (1.4% of their size, and 0.13 eV at most). Cells of twice the size moved 14 barriers by 0.09 eV on average (3.0% of their size, and 0.39 eV at most), and 12 vacancies' formation energies by 0.07 eV on average (2.3% of their size, and 0.29 eV at most). VASP in our DFT code's place moved 7 barriers by 0.01 eV on average (0.3% of their size, and 0.02 eV at most), and 4 vacancies' formation energies by 0.01 eV on average (0.3% of their size, and 0.02 eV at most). The search can miss a lower path or form. Of 53 routes that a test searched again, twice as hard and with other potentials, 4 ended with a saddle or a resting form over 0.1 eV lower, and 2 with one that much higher, by up to 23% of the barrier. Binding energies are less sure in proportion. The denser mesh moved 7 of them by 0.03 eV on average (9% of their size, and 0.06 eV at most), and the larger cells moved 10 by 0.04 eV (10%, and 0.14 eV at most).", "host": {"name": "HfB₂", "structure": "AlB₂ type", "space_group": "P6/mmm (191)", "r²SCAN lattice constants, Å": [3.137, 3.137, 3.479], "r²SCAN bulk modulus, GPa": 258, "supercell": "192 sites, at least 12.55 Å from their images", "formation energy, eV per atom": {"r²SCAN": -1.07, "PBEsol": -1.08, "RPBE": -0.98, "optB86b-vdW": -1.04}, "r²SCAN mean Bader charges, e": {"Hf": 1.69, "B": -0.85}, "r²SCAN chemical potentials, in eV from the pure elements'": {"Hf-rich": {"Hf": 0.0, "B": -1.6}, "B-rich": {"Hf": -3.21, "B": 0.0}}}, "values": {"migration barrier, eV": {"r²SCAN": 4.88, "PBEsol": 5.17, "RPBE": 4.72, "optB86b-vdW": 4.92}, "vacancy's formation energy, eV": {"against pure Hf": {"r²SCAN": 4.62, "PBEsol": 5.1, "RPBE": 4.33, "optB86b-vdW": 4.76}, "Hf-rich": {"r²SCAN": 4.62, "PBEsol": 5.1, "RPBE": 4.33, "optB86b-vdW": 4.76}, "B-rich": {"r²SCAN": 1.41, "PBEsol": 1.86, "RPBE": 1.39, "optB86b-vdW": 1.63}}, "activation energy with equilibrium vacancies, eV": {"Hf-rich": {"r²SCAN": 9.11, "PBEsol": 9.79, "RPBE": 8.63, "optB86b-vdW": 9.23}, "B-rich": {"r²SCAN": 5.9, "PBEsol": 6.55, "RPBE": 5.7, "optB86b-vdW": 6.1}}, "binding energy of the lowest pair, eV": {"r²SCAN": 0.39, "PBEsol": 0.48, "RPBE": 0.42, "optB86b-vdW": 0.46}, "activation energy at a fixed concentration of vacancies, eV": {"r²SCAN": 4.49, "PBEsol": 4.69, "RPBE": 4.31, "optB86b-vdW": 4.47}, "r²SCAN binding energy of a pair 5.43 Å apart, partly with the quicker settings, eV": -0.15, "the path's highest hop that moves the guest": {"in which": "the guest moves 2.6 Å", "its top over the lowest pair, eV": {"r²SCAN": 2.3, "PBEsol": 2.6, "RPBE": 2.23, "optB86b-vdW": 2.41}}, "directions": "That barrier is for travel within the (0 0 1) plane or any equivalent. A vacancy that goes further than 5.7 Å from the guest wasn't tried, and might open more directions at that barrier.", "migration barrier in all three dimensions (an upper bound), eV": {"r²SCAN": 8.51, "PBEsol": 8.7, "RPBE": 8.04, "optB86b-vdW": 8.48}, "agreement": "r²SCAN, PBEsol, RPBE and optB86b-vdW put the migration barrier from 4.72 to 5.17 eV, a spread of 9% of r²SCAN's value."}, "rates": {"about": "Each is log₁₀ of a rate in s⁻¹, as ν exp(−E/kT) with that functional's energy. ν is 3.7 THz, the frequency in a sine-shaped well of the limiting hop's r²SCAN height, length and mass. That leaves out the entropy and the number of equivalent hops, which can add two or more decades, and an error of 0.1 eV is 0.75 decades at 400 °C.", "one pair's passages over the highest saddle": {"100 °C": {"r²SCAN": -53.3, "PBEsol": -57.2, "RPBE": -51.2, "optB86b-vdW": -53.9}, "400 °C": {"r²SCAN": -23.9, "PBEsol": -26.1, "RPBE": -22.8, "optB86b-vdW": -24.3}, "800 °C": {"r²SCAN": -10.3, "PBEsol": -11.7, "RPBE": -9.6, "optB86b-vdW": -10.6}}}, "the lowest form, in r²SCAN": {"form": "The guest is on a site of Hf, 0.27 Å from its centre. Empty site: Hf (2.9 Å from the guest).", "guest's nearest atoms' distances, Å": {"B": [2.34, 2.34, 2.35, 2.35, 2.51, 2.51, 2.54, 2.54, 2.68, 2.68, 2.7, 2.7], "Hf": [2.97, 3.0]}, "guest's Bader charge, e": 0.08, "guest's Bader volume, Å³": 14.9, "guest's moment, μB": 0.0, "relaxation volume, Å³": -5.5, "atoms around the guest (x y z from it, Å)": "B -1.41 -0.70 1.73; B -1.41 -0.70 -1.73; B 0.13 -1.59 1.73; B 0.13 -1.59 -1.73; B -1.41 1.11 1.76; B -1.41 1.11 -1.76; B 1.70 -0.68 1.76; B 1.69 -0.68 -1.76; B 0.15 2.02 1.76; B 0.15 2.02 -1.76; B 1.71 1.13 1.76; B 1.71 1.13 -1.76; Hf -2.97 0.19 0.00; Hf 1.68 -2.49 0.00; Hf -1.41 2.92 0.00; Hf 3.26 0.22 0.00; Hf 1.70 2.91 0.00"}, "the highest saddle, in r²SCAN": {"on a hop in which": "an atom of Hf moves 3.06 Å", "that atom's nearest atoms' distances, Å": {"B": [2.14, 2.14, 2.42, 2.42, 2.6, 2.6, 2.6, 2.6], "Rh": [2.61]}, "guest's nearest atoms' distances, Å": {"B": [2.22, 2.22, 2.37, 2.37, 2.38, 2.38, 2.77, 2.77, 2.78, 2.78], "Hf": [2.61, 2.73, 2.73]}, "guest's Bader charge, e": -0.35, "guest's Bader volume, Å³": 14.5, "guest's moment, μB": 0.0, "relaxation volume, Å³": 3.1, "atoms around the guest (x y z from it, Å)": "B 1.13 0.65 -1.80; B 1.13 0.65 1.80; B -0.46 1.51 -1.77; B 1.08 -1.16 -1.77; B -0.46 1.51 1.77; B 1.08 -1.16 1.77; Hf -2.27 -1.30 0.00; Hf 1.13 2.49 0.00; Hf 2.72 -0.26 0.00; B -2.05 0.57 -1.78; B -0.53 -2.06 -1.78; B -2.05 0.57 1.79; B -0.53 -2.06 1.79; Hf -2.04 2.35 0.00; Hf 1.01 -2.94 0.00; B -2.06 -1.19 -2.13; B -2.06 -1.19 2.13"}, "path": {"about": "Energies here are r²SCAN's with the quicker settings, over form A, which is the lowest with the final ones. These hops can be repeated without end, and each round advances the guest by 1.57 Å along [0 1 0] on average.", "forms": {"A": {"energy, eV": 0.0, "form": "The guest is on a site of Hf, 0.27 Å from its centre. Empty site: Hf (2.9 Å from the guest)."}}, "hops": [{"from": "A", "to": "A", "in which": "an atom of Hf moves 3.06 Å", "top, eV": 4.8}, {"from": "A", "to": "A", "in which": "the guest moves 2.6 Å", "top, eV": 2.3}]}, "run_times": ["r²SCAN relaxation of the perfect supercell, in our DFT code (192 atoms): 156 s on 16 vCPUs (AMD EPYC).", "r²SCAN single points at the full cutoff, on the fine mesh with a search for lower electronic states, and on the coarse mesh, in our DFT code, 2 runs (191 to 192 atoms): 860 to 1,682 s each on 32 vCPUs (Intel Xeon).", "single points in PBEsol, RPBE, optB86b-vdW, in our DFT code, 2 runs (191 to 192 atoms): 279 to 311 s each on 8 vCPUs (AMD EPYC).", "relaxations of a reference crystal or molecule in each functional, in our DFT code, 8 runs (1 to 36 atoms): 6 to 37 s each on 8 vCPUs (AMD EPYC).", "a search for forms and paths with the learned potential PET-OMat-S 1.0, which only proposes structures (191 atoms): 1,349 s on 8 vCPUs (Intel Xeon).", "a stretch of the search for the lowest path, which is many r²SCAN relaxations and elastic bands, in our DFT code (191 atoms): 1,529 s on one H100.", "r²SCAN single points at the full cutoff, on the fine mesh with a search for lower electronic states, and on the coarse mesh, in our DFT code, 5 runs (191 to 192 atoms): 39 to 58 s each on one H100.", "single points in PBEsol, RPBE, optB86b-vdW, in our DFT code, 2 runs (191 to 192 atoms): 13 to 59 s each on one H100.", "a search for single sites' forms with the learned potential PET-OMat-S 1.0, which only proposes structures, 2 runs (191 to 192 atoms): 152 to 1,089 s each on 4 vCPUs (AMD EPYC).", "r²SCAN relaxations of one site, in our DFT code, 2 runs (191 to 192 atoms): 166 to 913 s each on 8 vCPUs (AMD EPYC, AMD EPYC 9755)."]}